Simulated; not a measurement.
{"material": "amorphous Lu₀.₉Ti₀.₁O₁.₅₅ on GaN", "family": "amorphous insulators on GaN and silicon carbide", "design": {"channel": "GaN", "host": "Lu", "guest": "Ti", "share": 0.1, "nitrogen": 0}, "what": "one cell of amorphous Lu₀.₉Ti₀.₁O₁.₅₅", "formula": "Lu36Ti4O62", "method": "Quenched from the melt with the learned potential PET-MAD, which also gave the vibrations, and relaxed with its cell in r²SCAN (our DFT code). The gap with vibrations is from one snapshot, so its difference from the gap at rest is noisy. A gap is at Γ. It passes over one filled level for every 20 anions, and up to as many empty ones that are spread over fewer than ten atoms. The optical permittivity is from r²SCAN in VASP.", "check_against_measurements": {"summary": "Barriers for holes were compared with 18 photoemission values from three groups, mostly of simple oxides on GaN. A change of insulator within one group's values was 0.63 eV off, against 1.03 eV for predicting no change, but among the metal oxides alone it was hardly better than predicting no change. Barriers for electrons failed the same check (1.6 eV off, no better than no change), and oxynitrides, the interface's own dipole and the other properties are unchecked.", "properties": {"barrier for holes": {"bar": "missed, with an error in a change of 0.63 eV, where 0.5 was allowed and predicting no change gives 1.03", "least_change_taken_as_resolved": "0.65 eV"}}, "failed": {"barrier for electrons": "an error in a change of 1.63 eV, against a bar of 0.50 and 1.60 for predicting no change"}}, "known_limit": "Against 12 measured cases on GaN and SiC, ten of this method's conduction edges were within about 0.8 eV, as often high as low. MgO's was about 3 eV too low, and that of an oxide of Al and Ti 1.5 eV too high. So a change in the barrier for electrons between insulators was no better than predicting none.", "caveats": ["By our own rule, a cell is partly crystallised if its cations' strongest Bragg peak is over half a perfect crystal's. Glassy ones have 0.15 to 0.4 of it, and some lie between.", "The hybrid's gaps of these glasses can miss those of real films by about 2 eV either way. Silica's is 9.9 eV against a measured 8.9 (Afanas'ev and Stesmans, 2000), and MgO's barriers on GaN are 2.3 eV for holes and 0.1 for electrons, against a measured 1.2 and 2.8 (Supardan and colleagues, 2019)."], "quench_ps": 14.7, "partly_crystallised": false, "density_g_cm3": 8.57, "optical_permittivity_zz": 3.724, "gap_ev": {"r2scan": 3.833, "hse06": 4.975, "dielectric_dependent_pbe0": 5.908, "dielectric_dependent_pbe0_with_vibrations": 5.626}, "cations": {"Lu": {"anions_around": 6.139, "median_bond_angstrom": 2.234}, "Ti": {"anions_around": 4.75, "median_bond_angstrom": 1.882}}, "largest_force_left_ev_angstrom": 0.041, "structure_from_learned_potential": {"lattice_angstrom": [[11.294, 0.0, 0.0], [0.0, 11.294, 0.0], [0.0, 0.0, 11.294]], "sites_fractional": [["Ti", 0.9305, 0.0396, 0.5544], ["O", 0.7613, 0.1612, 0.2186], ["Lu", 0.7389, 0.6755, 0.2786], ["O", 0.3959, 0.8272, 0.0724], ["Lu", 0.6249, 0.5159, 0.0796], ["O", 0.4356, 0.5226, 0.1003], ["O", 0.3335, 0.5319, 0.8334], ["O", 0.7946, 0.8488, 0.179], ["O", 0.8942, 0.9967, 0.3854], ["Lu", 0.1614, 0.0324, 0.7619], ["Lu", 0.9255, 0.4941, 0.7761], ["Lu", 0.3807, 0.6013, 0.6058], ["O", 0.6018, 0.5185, 0.2759], ["O", 0.2355, 0.6676, 0.0419], ["Lu", 0.0074, 0.939, 0.993], ["O", 0.641, 0.3267, 0.4642], ["O", 0.4489, 0.799, 0.567], ["Lu", 0.3887, 0.0035, 0.0277], ["Lu", 0.7145, 0.9968, 0.2934], ["O", 0.7608, 0.1401, 0.9123], ["O", 0.5763, 0.5608, 0.9031], ["O", 0.3194, 0.1517, 0.1417], ["Lu", 0.4452, 0.1546, 0.7958], ["Ti", 0.3944, 0.8935, 0.7105], ["Lu", 0.3714, 0.3373, 0.0915], ["O", 0.0378, 0.2813, 0.168], ["Lu", 0.4933, 0.4288, 0.7973], ["Lu", 0.9005, 0.4082, 0.101], ["O", 0.5417, 0.27, 0.6829], ["O", 0.063, 0.1131, 0.617], ["O", 0.0539, 0.5233, 0.1462], ["O", 0.0812, 0.8526, 0.8219], ["O", 0.2714, 0.9448, 0.6191], ["O", 0.3556, 0.214, 0.4567], ["Lu", 0.7023, 0.2033, 0.5849], ["Lu", 0.5014, 0.8288, 0.2285], ["O", 0.8922, 0.7163, 0.3722], ["Lu", 0.285, 0.8405, 0.4564], ["Lu", 0.9635, 0.8621, 0.2716], ["Lu", 0.7552, 0.7546, 0.0124], ["Lu", 0.228, 0.8185, 0.1687], ["O", 0.3267, 0.4084, 0.641], ["Lu", 0.6469, 0.6741, 0.7628], ["O", 0.0514, 0.5095, 0.4398], ["O", 0.7177, 0.3558, 0.0884], ["Lu", 0.8986, 0.2122, 0.8161], ["Lu", 0.4234, 0.1235, 0.2994], ["Lu", 0.942, 0.3661, 0.5106], ["Lu", 0.4189, 0.6693, 0.9635], ["O", 0.5313, 0.9935, 0.6958], ["O", 0.8155, 0.6455, 0.8351], ["O", 0.8067, 0.5885, 0.107], ["O", 0.6298, 0.0598, 0.4553], ["O", 0.338, 0.9908, 0.8373], ["O", 0.844, 0.8893, 0.9049], ["O", 0.2169, 0.6961, 0.5747], ["O", 0.6042, 0.7072, 0.1255], ["O", 0.8744, 0.3748, 0.3094], ["O", 0.0677, 0.3742, 0.6765], ["O", 0.8274, 0.3449, 0.6786], ["O", 0.8183, 0.061, 0.6787], ["O", 0.6067, 0.8056, 0.8926], ["Lu", 0.1164, 0.4142, 0.2932], ["Lu", 0.0378, 0.6856, 0.4866], ["O", 0.0826, 0.5642, 0.8804], ["Lu", 0.9402, 0.1753, 0.2955], ["O", 0.724, 0.8234, 0.6702], ["O", 0.9294, 0.3684, 0.9173], ["Ti", 0.4211, 0.5428, 0.2796], ["Ti", 0.0855, 0.6276, 0.0351], ["O", 0.0835, 0.2694, 0.4164], ["O", 0.3026, 0.4278, 0.2592], ["O", 0.5426, 0.0623, 0.9341], ["O", 0.1336, 0.8048, 0.3465], ["O", 0.003, 0.0328, 0.1651], ["O", 0.0441, 0.1063, 0.898], ["O", 0.5511, 0.5466, 0.6611], ["O", 0.2184, 0.3143, 0.9846], ["O", 0.6357, 0.8181, 0.3655], ["O", 0.3596, 0.7519, 0.7847], ["Lu", 0.2008, 0.2557, 0.5677], ["Lu", 0.6846, 0.9767, 0.8306], ["O", 0.5512, 0.0128, 0.1824], ["O", 0.3667, 0.6968, 0.2872], ["O", 0.0348, 0.7752, 0.0968], ["O", 0.352, 0.9382, 0.3074], ["Lu", 0.9039, 0.805, 0.7366], ["O", 0.423, 0.5216, 0.4418], ["Lu", 0.1384, 0.1616, 0.0666], ["Lu", 0.6874, 0.3346, 0.2886], ["Lu", 0.6394, 0.1825, 0.0551], ["Lu", 0.6124, 0.8922, 0.5384], ["O", 0.8659, 0.1911, 0.4834], ["O", 0.9959, 0.6501, 0.6715], ["O", 0.4825, 0.2937, 0.9364], ["O", 0.9768, 0.8857, 0.5791], ["Lu", 0.4663, 0.3517, 0.5186], ["O", 0.5208, 0.2656, 0.2077], ["O", 0.198, 0.9653, 0.0461], ["Lu", 0.1674, 0.6957, 0.7629], ["Lu", 0.204, 0.3889, 0.8149], ["O", 0.2613, 0.2021, 0.7483]]}, "structure_after_r2scan": {"lattice_angstrom": [[11.519, 0.034, -0.11], [0.034, 11.29, -0.293], [-0.11, -0.293, 11.157]], "sites_fractional": [["Ti", 0.93, 0.0393, 0.5521], ["O", 0.7574, 0.16, 0.2218], ["Lu", 0.7391, 0.6803, 0.2779], ["O", 0.3915, 0.8295, 0.0713], ["Lu", 0.6237, 0.5135, 0.0779], ["O", 0.4383, 0.5218, 0.1025], ["O", 0.3356, 0.5289, 0.8399], ["O", 0.7937, 0.8479, 0.1795], ["O", 0.8941, 0.998, 0.3815], ["Lu", 0.1619, 0.0329, 0.7574], ["Lu", 0.9273, 0.4933, 0.7807], ["Lu", 0.3738, 0.5977, 0.6118], ["O", 0.6041, 0.5251, 0.2788], ["O", 0.2394, 0.6644, 0.055], ["Lu", 0.007, 0.9394, 0.9877], ["O", 0.6408, 0.3287, 0.4683], ["O", 0.4503, 0.7903, 0.5692], ["Lu", 0.3894, 0.0032, 0.0246], ["Lu", 0.7138, 0.9981, 0.2968], ["O", 0.7605, 0.1393, 0.9153], ["O", 0.5784, 0.5641, 0.9017], ["O", 0.3198, 0.1539, 0.1408], ["Lu", 0.4459, 0.1527, 0.7935], ["Ti", 0.3918, 0.8875, 0.7107], ["Lu", 0.3743, 0.3368, 0.0932], ["O", 0.0339, 0.2813, 0.1675], ["Lu", 0.4917, 0.4266, 0.8], ["Lu", 0.8974, 0.4132, 0.1094], ["O", 0.543, 0.2662, 0.6838], ["O", 0.0671, 0.1074, 0.6097], ["O", 0.0535, 0.5244, 0.1511], ["O", 0.0782, 0.8572, 0.8141], ["O", 0.2732, 0.9394, 0.6162], ["O", 0.357, 0.2144, 0.4548], ["Lu", 0.7092, 0.2104, 0.5863], ["Lu", 0.4997, 0.8289, 0.2287], ["O", 0.8957, 0.7164, 0.3649], ["Lu", 0.2904, 0.8287, 0.4493], ["Lu", 0.964, 0.8598, 0.2674], ["Lu", 0.752, 0.7521, 0.0087], ["Lu", 0.2259, 0.8325, 0.1654], ["O", 0.3237, 0.4054, 0.6393], ["Lu", 0.6438, 0.6702, 0.7554], ["O", 0.0537, 0.5093, 0.4378], ["O", 0.7183, 0.3554, 0.0907], ["Lu", 0.8951, 0.2103, 0.823], ["Lu", 0.4239, 0.1236, 0.2977], ["Lu", 0.9499, 0.3685, 0.5119], ["Lu", 0.4178, 0.6656, 0.9673], ["O", 0.526, 0.9893, 0.6985], ["O", 0.8121, 0.6444, 0.8269], ["O", 0.8017, 0.5888, 0.1056], ["O", 0.6355, 0.0602, 0.464], ["O", 0.3362, 0.9945, 0.8366], ["O", 0.8424, 0.8872, 0.9048], ["O", 0.2148, 0.6951, 0.5723], ["O", 0.6012, 0.7088, 0.1197], ["O", 0.8707, 0.3755, 0.3128], ["O", 0.0723, 0.3761, 0.6762], ["O", 0.8331, 0.3473, 0.6827], ["O", 0.8209, 0.0666, 0.678], ["O", 0.6082, 0.807, 0.8885], ["Lu", 0.1233, 0.4126, 0.292], ["Lu", 0.0385, 0.6879, 0.4834], ["O", 0.0879, 0.5664, 0.8804], ["Lu", 0.9387, 0.1748, 0.2932], ["O", 0.7195, 0.8216, 0.6678], ["O", 0.9284, 0.3738, 0.9224], ["Ti", 0.4246, 0.546, 0.2837], ["Ti", 0.0924, 0.624, 0.0412], ["O", 0.0856, 0.2694, 0.4133], ["O", 0.3038, 0.4331, 0.2568], ["O", 0.5418, 0.0622, 0.9359], ["O", 0.134, 0.8044, 0.3427], ["O", 0.0058, 0.0304, 0.1655], ["O", 0.042, 0.1074, 0.8962], ["O", 0.543, 0.5365, 0.6596], ["O", 0.2188, 0.3149, 0.9872], ["O", 0.636, 0.8222, 0.3641], ["O", 0.3536, 0.7487, 0.7851], ["Lu", 0.2044, 0.2515, 0.5649], ["Lu", 0.6826, 0.9743, 0.8312], ["O", 0.5487, 0.0102, 0.1879], ["O", 0.3738, 0.7009, 0.2981], ["O", 0.0376, 0.7762, 0.0889], ["O", 0.3481, 0.94, 0.3073], ["Lu", 0.8987, 0.8027, 0.7307], ["O", 0.4235, 0.5188, 0.4439], ["Lu", 0.1402, 0.1646, 0.0651], ["Lu", 0.6869, 0.3418, 0.2936], ["Lu", 0.6407, 0.1823, 0.0591], ["Lu", 0.6069, 0.8945, 0.5411], ["O", 0.8709, 0.1944, 0.4847], ["O", 0.9946, 0.6474, 0.6686], ["O", 0.4842, 0.2958, 0.937], ["O", 0.9668, 0.8825, 0.5753], ["Lu", 0.4688, 0.3518, 0.5214], ["O", 0.5214, 0.2661, 0.2103], ["O", 0.1975, 0.9688, 0.0404], ["Lu", 0.1617, 0.6984, 0.7616], ["Lu", 0.2061, 0.3897, 0.8171], ["O", 0.2628, 0.2014, 0.7469]]}, "run_times": ["r²SCAN and HSE06 on the channel's crystal in our DFT code (4 atoms): 11 s on 16 vCPUs (Intel Xeon).", "melt, quench and vibrations of the glass with PET-MAD, 6 runs (102 atoms): 1,221 to 1,552 s each on 4 vCPUs (AMD EPYC, Intel Xeon).", "r²SCAN relaxation of the glass in our DFT code, 6 runs (102 atoms): 172 to 1,055 s each on 16 vCPUs (AMD EPYC, Intel Xeon).", "levels of the glass in our DFT code, once with HSE06 and twice with dielectric-dependent PBE0, 6 runs (102 atoms): 502 to 1,461 s each on 16 vCPUs (AMD EPYC, Intel Xeon).", "melt and quench of the insulator on the channel with PET-MAD, 10 runs (279 atoms): 645 to 2,019 s each on 16 vCPUs (AMD EPYC, Intel Xeon).", "r²SCAN relaxation of the stack in our DFT code, 10 runs (369 atoms): 510 to 1,086 s each on 16 vCPUs (AMD EPYC, Intel Xeon)."]}